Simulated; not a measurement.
{"formula": "LuFe6Ga6", "space_group": "Immm", "property": "a calculation that gave no result", "of": {"calculation": "magnetocrystalline anisotropy", "settings": {"functional": "r2SCAN", "self-consistent": false}}, "method": {"name": "magnetocrystalline anisotropy, for the crystal as relaxed in r²SCAN", "program": "dft"}, "notes": ["The remaining notes are on the crystal's structure and ground state.", "r²SCAN can give a metal moments that are too large, or that the real one lacks, and can choose the wrong order."], "structure": {"cell": {"a": 4.993, "b": 8.493, "c": 8.592}, "sites": [["Lu", "2a", 0, 0, 0], ["Fe", "4h", 0, 0.2579, 0.5], ["Fe", "8k", 0.25, 0.25, 0.25], ["Ga", "4g", 0, 0.3322, 0], ["Ga", "4i", 0, 0, 0.3441], ["Ga", "4j", 0.5, 0, 0.1838]], "relaxed_in": "r²SCAN", "starting_structure": "a calculated one from the Materials Project"}, "ground_state": {"method": "r²SCAN", "program": "dft", "energy_above_hull_meV_per_atom": 0, "magnetic_order": "ferromagnetic"}, "notes_on_the_results": {"notes": ["The anisotropy is not settled, since the spins' response to spin–orbit coupling comes out unstable. An unstable response may be the method's fault, or the calculated collinear order may be no minimum."]}, "run_times": {"this_calculation": ["r²SCAN single point with force-theorem magnetic anisotropy, stopped by an error, 3 runs (13 atoms, 324 k-points, spin-polarised): 69 s to 2.9 min each on 16 vCPUs (AMD EPYC), summing to 5.2 min."]}}